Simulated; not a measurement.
{"material": "amorphous Zn₇₄In₂₆ oxide", "nominal_atomic_percent": {"In": 12.21, "O": 53.05, "Zn": 34.74}, "how_its_cells_were_made": "The learned potential PET-MAD-S 1.6 cooled 6 melts of about 98 atoms (starting temperature 2800 to 3400 K) at 62 to 75 K/ps, with its pressure corrected to DFT's, to 45% of their starting temperature, and then to 300 K in a few ps. VASP, in r²SCAN+rVV10 without spin, then relaxed each glass's atoms and volume at 0 K. Springs kept the hot anions from pairing. So fast a quench leaves more disorder than a real glass has, and the composition may really crystallise or unmix.", "cell": "Number 3 of 6. One cell's values scatter about the glass's.", "atoms_in_the_cell": {"In": 12, "O": 52, "Zn": 34}, "structure": {"method": "A learned potential's quench, last relaxed in r²SCAN+rVV10 by our DFT code.", "cubic_cell_side_angstrom": 10.704, "positions_angstrom": {"In": [[4.62, 3.15, 1.57], [8.19, 5.03, 4.56], [2.09, 6.04, 8.78], [1.96, 7.74, 5.85], [2.86, 0.03, 0.6], [2.25, 2.84, 7.22], [5.31, 10.64, 3.1], [8.16, 9.64, 8.71], [8.56, 9.9, 1.34], [10.53, 7.09, 0.09], [0.31, 1.56, 1.72], [9.63, 6.72, 7.11]], "O": [[3.36, 8.88, 6.96], [9.4, 6.03, 9.17], [9.26, 8.72, 10.5], [6.06, 9.25, 4.64], [10.01, 6.16, 4.67], [1.23, 7.96, 9.42], [9.19, 0.35, 5.33], [3.39, 9.75, 2.44], [7.74, 0.41, 10.42], [9.35, 8.73, 7.1], [8.12, 5.37, 6.59], [6.36, 6.65, 0.56], [6.59, 9.3, 1.92], [9.24, 6.02, 1.55], [3.76, 4.25, 0.05], [6.64, 3.8, 0.95], [5.6, 1.34, 1.53], [9.02, 8.75, 3.13], [0.76, 1.01, 3.63], [1.0, 4.07, 2.77], [9.48, 3.21, 5.39], [8.93, 1.04, 2.3], [3.97, 1.67, 6.86], [3.65, 6.27, 1.99], [5.37, 6.65, 6.42], [8.61, 3.17, 8.8], [9.91, 0.19, 8.71], [1.17, 9.13, 4.57], [6.6, 1.24, 4.26], [5.57, 2.31, 9.34], [0.74, 10.45, 0.85], [4.39, 3.83, 3.56], [8.34, 3.67, 3.01], [3.43, 7.26, 4.45], [6.75, 8.16, 9.11], [10.05, 2.9, 0.42], [6.39, 3.18, 6.32], [3.86, 7.05, 9.42], [1.02, 7.27, 1.94], [3.73, 1.22, 4.02], [2.34, 10.59, 9.19], [1.11, 5.26, 10.53], [1.68, 3.4, 5.31], [3.26, 4.6, 7.8], [1.23, 0.83, 6.57], [6.67, 6.18, 3.57], [4.6, 9.83, 10.4], [6.91, 0.08, 7.43], [1.01, 3.11, 8.84], [2.53, 2.07, 1.2], [0.99, 6.3, 6.94], [6.18, 5.16, 8.84]], "Zn": [[1.98, 3.32, 10.46], [4.56, 3.93, 8.98], [8.45, 1.91, 4.17], [7.02, 3.61, 9.77], [7.56, 6.43, 9.69], [10.34, 10.44, 6.87], [0.48, 4.68, 4.71], [8.35, 3.32, 6.95], [5.1, 2.37, 4.98], [0.5, 9.83, 9.67], [9.9, 4.23, 1.89], [2.74, 7.95, 2.67], [0.22, 1.89, 5.29], [6.09, 4.99, 6.82], [5.91, 8.53, 0.25], [5.8, 1.59, 7.54], [2.34, 10.59, 4.02], [5.81, 0.66, 10.34], [10.2, 9.98, 4.08], [4.6, 5.81, 3.7], [7.31, 5.47, 1.77], [10.21, 4.21, 9.45], [2.56, 2.83, 3.65], [3.19, 8.84, 9.13], [7.27, 10.52, 5.59], [10.15, 7.19, 3.02], [7.1, 8.09, 3.41], [2.91, 0.07, 7.25], [5.37, 7.16, 8.22], [9.23, 1.61, 9.76], [1.89, 5.47, 1.72], [7.48, 2.2, 1.72], [4.53, 6.08, 0.3], [4.8, 8.25, 5.61]]}}, "density": {"method": "The volume that VASP's r²SCAN+rVV10 gave after the learned potential's quench.", "known_error": "It was 4% from the measured density (root mean square) in 45 oxide glasses and dense films.", "g_per_cm3": 6.0}, "thermal_conductivity": {"method": "Calculated by the harmonic theory of Allen and Feldman, in r²SCAN+rVV10 without spin, by our plane-wave PAW DFT code. That relaxed the cell's atoms again at its volume, to 0.003 eV/Å, and found its force constants by perturbation theory, at 500 eV and Γ. They were interpolated to 4×4×4 wavevectors, with the long-ranged forces of the Born charges. A mode's diffusivity sums its couplings to the others by the heat flux, and we gave that sum's delta function a Gaussian's standard deviation of 0.92 meV, which is four spacings of the lower half of the modes. The modes have Bose–Einstein statistics, and the structure is frozen at every temperature. Anharmonicity, the long free paths of sound waves, any electrons' heat and a film's interfaces are left out.", "known_error": "It usually reads low, and it failed its check on films. For about 55 bulk oxide glasses at room temperature, it gave a median 0.8 of the measured value, and 0.65 to 1.1 for eight in ten. About a quarter of those were measured as diffusivities, which we multiplied by our own heat capacities. For 19 oxide and nitride films the median was 0.8 too, but that range was 0.5 to 1.6, and it predicted the changes between one laboratory's films no better than assuming none. In–Zn and In–Ga–Zn oxides read 0.45 to 0.75, and no oxide of Hf or Zr could be checked. Other temperatures are nearly unchecked, and the cold values can be much lower still, as Si₃N₄'s was at 100 K.", "at_300_k_w_per_m_k": 0.792, "along_x_y_and_z_at_300_k_w_per_m_k": [0.8, 0.837, 0.739], "by_temperature_w_per_m_k": {"100 K": 0.486, "150 K": 0.614, "200 K": 0.698, "250 K": 0.754, "300 K": 0.792, "400 K": 0.836, "500 K": 0.86, "600 K": 0.874}}, "dielectric_response": {"method": "Perturbation theory in r²SCAN+rVV10 by our DFT code, on a shifted 2×2×2 mesh, with the ions' part from the harmonic modes at Γ. One soft mode can dominate that part in a cell.", "known_error": "These weren't themselves checked against measurements. In 356 oxide cells both constants were a median 2% above those of a method in VASP, whose static constant erred by about 25% against measured oxides. That one was 1.6 to 1.8 times too high for five of nine films with much La or Zr, and only 0.4 to 0.6 of the four highest measured constants, those of Nb₂O₅, SrTa₂O₆, LaLuO₃ and a bismuth borate.", "electronic_dielectric_constant": 4.51, "static_dielectric_constant": 16.4, "mean_born_charges_e": {"In": 3.16, "O": -2.11, "Zn": 2.11}}, "run_times": ["r²SCAN+rVV10 relaxation, perturbation theory with a field and Allen–Feldman sums in our DFT code (98 atoms): 657 s on 16 vCPUs (AMD EPYC)."]}